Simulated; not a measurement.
{"formula": "Sr3MoO6", "space_group": "C2/m", "property": "refractive index and optical absorption", "method": {"name": "r²SCAN by independent particles, moved to HSE06's gap, without excitons, local fields, phonons or spin–orbit coupling", "program": "dft", "known_error": "In our tests on 54 crystals with direct gaps over 1.2 eV, it missed the refractive index measured below the gap by 3% on average, while Abbe numbers were about a quarter too high, and absorption near the edge was often only half the measured."}, "notes": ["The onsets share the error of HSE06's gap. In our tests on 25 oxides of early transition metals to which it gave 2 to 4 eV, HSE06 missed the measured gap, mostly an edge of absorption, by 0.4 eV on average, and was usually too wide.", "Coordinates of k are in the reciprocal axes of the conventional cell.", "The remaining notes are on the crystal's structure and ground state.", "The gap in r²SCAN is typically 20 to 30% too narrow, by our tests."], "values": {"refractive_index_at_long_wavelengths": 2.08, "electronic_permittivity": 4.33, "refractive_index_at_589_nm": 2.16, "refractive_index_at_589_nm_by_polarisation": {"along b": 2.14, "at 25° from c": 2.15, "at 58° from a": 2.19}, "birefringence_at_long_wavelengths": 0.038, "birefringence_at_589_nm": 0.047, "abbe_number": 18, "onset_of_direct_absorption_at_1_per_μm_eV": 3.99, "onset_above_band_gap_eV": 0.4, "onset_of_direct_absorption_at_10_per_μm_eV": 4.18, "direct_absorption_at_589_nm_per_μm": 0, "efficiency_of_an_ideal_solar_cell_0.5_μm_thick_by_direct_absorption_percent": 0.0}, "structure": {"cell": {"a": 10.072, "b": 5.887, "c": 5.981, "beta": 123.44}, "sites": [["Sr", "2a", 0, 0, 0], ["Sr", "4i", 0.2442, 0, 0.7227], ["Mo", "2d", 0, 0.5, 0.5], ["O", "4i", 0.2882, 0, 0.1796], ["O", "8j", 0.064, 0.271, 0.3481]], "relaxed_in": "r²SCAN", "starting_structure": "a calculated one from the Alexandria database"}, "ground_state": {"method": "r²SCAN", "program": "dft", "energy_above_hull_meV_per_atom": 32, "magnetic_order": "none"}, "notes_on_the_results": {"notes": ["Every transition is moved up by 0.99 eV, which makes the least direct gap 3.80 eV, as in HSE06. The band gap in HSE06 is 3.59 eV, and without phonons nothing is absorbed between the two.", "The transition across r²SCAN's least direct gap, at the zone-boundary point k = (1, 0, 0), is forbidden or nearly so: its Kane energy 2|p|²/m is under 0.01 eV. The first transition at that point whose mean Kane energy is 1 eV or more lies 1.20 eV higher.", "Some polarisation reaches 1 per μm at 3.95 eV, and at 4.05 eV all of them do, a spread of 0.09 eV. The first polarisation lies along b and the last at 51° from a, 90° apart.", "Up to 11 eV, the mean ε₂, smoothed, has peaks of 7.4 at 5.1 eV and 6.0 at 9.0 eV.", "The remaining notes are on the crystal's structure and ground state.", "The crystal lies 32 meV per atom above another structure of this formula, one built by analogy with a form of Sr₃WO₆, in space group P1."]}, "run_times": {"this_property": ["HSE06 single point with band energies (10 atoms, 4×4×4 k-mesh, bands at 2 k-points): 17 s on 16 vCPUs (AMD EPYC).", "r²SCAN single point with independent-particle optics, 2 runs (10 atoms, 5×5×5 k-mesh): 11 s (1 k-point for the optics, 37 empty bands) and 2.6 min (52 empty bands) on 4 vCPUs (AMD EPYC).", "Together these used 16 vCPU-minutes."]}}